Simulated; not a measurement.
{"formula": "Zn2SnSe4", "space_group": "I-4", "property": "point defect", "of": {"defect": "Mn on Sn's site"}, "method": {"name": "HSE06 supercell at one k-point, with the atoms held where r²SCAN+rVV10 left them after a search in PBEsol, and corrected for its size", "program": "VASP 6.6.1, with our DFT code for the band gap and the permittivities, and pydefect 0.10.1 for the correction", "known_error": "Twelve levels of V to Ni in five semiconductors, none an oxide or halide, lay 0.2 eV too near the valence band on average and up to 0.75."}, "notes": ["Charges from +3 to −3 were calculated, in a supercell of 56 atoms whose images lie 11.2 Å apart. There, at one mean-value k-point, away from Γ, VASP relaxed 40 defect structures with PBEsol, and then, with r²SCAN+rVV10, the best at each charge that the defect held. A relaxation stops, often at its first step in the second functional, once it is predicted to gain under 4 meV more in the first or 8 meV in the second, and that gain is counted. One that runs out of steps may have up to 50 meV left. The size correction (after Kumagai and Oba) uses a static permittivity of 10.3 to 10.5 by axis.", "Where Mn has a partly filled d or f shell, its levels are less sure, since its structures and spins come from semilocal functionals, and a hybrid too can misplace such a shell.", "Only the nearest neighbours are listed, so longer bonds may be left out.", "The remaining notes are on the crystal's structure and ground state.", "The gap in r²SCAN+rVV10 is typically 20 to 30% too narrow, by our tests.", "With spin–orbit coupling a gap in r²SCAN+rVV10 is usually too narrow, so it needn't be nearer the real one than the gap without."], "caution": "Some of these results are doubtful; see the notes after them.", "structure": {"cell": {"a": 5.586, "c": 11.244}, "sites": [["Zn", "2a", 0, 0, 0], ["Zn", "2c", 0, 0.5, 0.25], ["Sn", "2b", 0, 0, 0.5], ["Se", "8g", 0.2277, 0.2586, 0.8634]], "relaxed_in": "r²SCAN+rVV10", "starting_structure": "a calculated one from the Alexandria database"}, "values": {"host_band_gap_eV": 1.77, "stable_charges": [0, -1, -2], "transition_levels": [{"charges": "0/-1", "above_valence_band_eV": 0.56, "below_conduction_band_eV": 1.21}, {"charges": "-1/-2", "above_valence_band_eV": 0.98, "below_conduction_band_eV": 0.79}]}, "ground_state": {"method": "r²SCAN+rVV10", "program": "our DFT code", "energy_above_hull_meV_per_atom": 27, "magnetic_order": "none"}, "notes_on_the_results": {"notes": ["VASP then ran HSE06 on five of the defect's structures and on the perfect cell, with the atoms held. Those are the states that were stable in r²SCAN or might become so, with any other spin that lay lowest in PBEsol but that neither of the two could hold, and the hybrid hasn't tested any other charge. The valence-band top is the perfect cell's highest level, moved by r²SCAN's step from its k-point to the true top, and the gap of 1.8 eV is HSE06's by our DFT code. These values leave out spin–orbit coupling, which narrows the ground state's gap by 0.11 eV.", "As the Fermi level rises through the gap, the defect's charge goes from 0 to −1, then −2. (0/−1) lies 0.56 eV above the valence-band top and 1.21 eV below the conduction-band bottom. (−1/−2) lies 0.98 eV above the valence-band top and 0.79 eV below the conduction-band bottom. No positive state was found to be stable in the gap (though the crossing (+1/0) lies only 0.07 eV inside the valence band).", "Counting from the valence-band top, the study from r²SCAN+rVV10's energies, in the same gap, has (+1/0) at 0.27 eV; (0/−1) at 0.77 eV; (−1/−2) at 1.25 eV.", "At a charge of 0, with three unpaired electrons and 80% of the atoms' spin on one Mn, it has 4 Se at 2.40 Å, where Sn had 4 Se at 2.55 Å. At a charge of −1, with four unpaired electrons and 90% of the atoms' spin on one Mn, it has 4 Se at 2.44 Å, where Sn had 4 Se at 2.55 Å. At a charge of −2, with five unpaired electrons and 97% of the atoms' spin on one Mn, it has 4 Se at 2.51 Å, where Sn had 4 Se at 2.55 Å.", "In HSE06 some of the charge is in a band at a charge of +3, so that state is left out.", "Another form of this crystal is 2 meV per atom lower, so this one may be unstable to a distortion that this supercell can't hold."]}, "run_times": {"this_property": ["Our DFT code, r²SCAN single point, 2 runs (7 atoms): 6 s (4×4×4 k-mesh) and 11 s (245 k-points) on 4 vCPUs (AMD EPYC).", "Our DFT code, r²SCAN single point with band energies, 3 runs (7 atoms): from 7 s (4×4×4 k-mesh, bands at 3 k-points) to 11 s (4×4×4 k-mesh, bands at 49 k-points) on 4 vCPUs (AMD EPYC), summing to 26 s.", "Our DFT code, HSE06 single point with band energies (7 atoms, 5×5×5 k-mesh, bands at 2 k-points): 86 s on 16 vCPUs (AMD EPYC).", "Our DFT code, r²SCAN DFPT Γ-point phonons, permittivity and Born charges with their ground state (7 atoms, 128 k-points, further k-points of its own for the field's response): 49 s on 16 vCPUs (AMD EPYC).", "pydefect, finite-size charge corrections, 47 runs: 2 to 4 s each on 4 vCPUs, summing to 1.9 min.", "Its runs, timed or not, include those on the perfect crystal, and the semilocal search for the defect's structures."]}}